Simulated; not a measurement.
{"material": "amorphous SiO₂/largely crystalline HfO₂ with an oxide layer of 75% Al and 25% Li", "family": "dipole layers between amorphous silica and largely crystalline hafnia", "design": {"dopant": "Al", "codopant": "Li", "share": 25}, "added_cations_1e14_per_cm2": {"Al": 5.44, "Li": 1.81}, "method": "Learned potentials made this structure. NEP89 quenched the two films, and PET-MAD relaxed them, and then, with every mass set to 25 u, melted the middle of the stack at 5000 K, held it at 3200 K for 4.5 ps, cooled it to 1400 K in 9 ps and then to 100 K, and relaxed it. r²SCAN at 500 eV (PAW, Γ point, dipole correction) then relaxed it for up to 12 steps, towards 0.12 eV/Å. Atoms tagged 0 stayed where the potentials put them, and those tagged 2 moved as one body. The undoped stacks' and crystalline oxides' values were calculated beforehand in the DFT code, with the same PAW files. A threshold shift is the vacuum step of a blank, which is the same stack with a layer of HfO₂, less this stack's.", "check_against_measurements": "This method missed its check: for six elements, differences between mean shifts were 0.32 V off, where 0.25 was allowed and predicting no change gives 0.44. That supports a large change's direction, and not its size. The other quantities are unchecked. Measured with Al alone, in other stacks: +40 mV for each 10¹⁴/cm² (Suarez-Segovia et al., IEEE Electron Device Letters), and +0.12 V for 0.56 nm of its oxide (Zheng et al., IEEE Transactions on Electron Devices, 2022). No measured shift was compared for Li.", "limits": "There is no silicon channel, gate metal or fixed charge, and the layer was put at the interface by hand. The potentials have no explicit long-range electrostatics. PET-MAD's energies favour large dipoles more than r²SCAN's do, so it probably exaggerates differences between layers. The slab's free faces can set its gap. The melt's height is fixed by an assumed volume for each oxide, which the added thickness mostly repeats.", "note": "This is one small glass. Its step scatters from glass to glass by 0.6 to 1.2 V, depending on the layer, so only the mean of many is a prediction. A state's shares are as the DFT code divides it among the atoms, and another division would give other shares.", "zero_of_the_shifts": "The blank only adds HfO₂ to HfO₂, which should shift nothing, yet its vacuum step lies 0.26 ± 0.05 V from that of the stack with no layer, for an unknown cause. So the zero of these shifts is unsure by about that much, and those from the blank were mostly more negative than the measured ones.", "threshold_shift_of_all_cells_V": {"mean": -0.305, "standard_error": 0.081, "cells": 128, "mean_from_the_stack_with_no_layer": -0.041}, "r2SCAN": {"vacuum_step_hafnia_less_silica_eV": -1.845, "slab_gap_eV": 4.368, "highest_filled_state_shares": {"O": 0.95, "Si": 0.0, "Hf": 0.04, "Al": 0.0, "Li": 0.0}, "lowest_empty_state_shares": {"O": 0.39, "Si": 0.0, "Hf": 0.61, "Al": 0.0, "Li": 0.0}, "threshold_shift_V": 0.054, "largest_force_left_eV_per_angstrom": 0.067, "dopants": {"Al": {"effective_coordination_number": 3.92, "oxygen_bond_angstrom": 1.767, "share_of_its_oxygens_on_Si": 0.47, "share_of_its_oxygens_on_Hf": 0.58}, "Li": {"effective_coordination_number": 3.39, "oxygen_bond_angstrom": 1.906, "share_of_its_oxygens_on_Si": 0.43, "share_of_its_oxygens_on_Hf": 0.57}}, "Si_O_Si_bridges": 40, "oxygens_on_one_Si": 16, "O_O_bonds": 0}, "structure_from_the_learned_potentials": {"cell_angstrom": [10.5, 10.5, 28.0], "elements": "O O Si O Si O Si O O O O Si O Si O O Si O O O O O O Si O O O O Si O O O Si Si Si O O Si O O Si O Si O O Si Si O O Si O Si Si O Si Si O O O O O O O O O O O Si O O Si Si Hf O O Hf O Hf Hf O O O O O O Hf O Hf O O O O O Hf Hf O Hf Hf O O Hf Hf O O Hf Hf Hf O O Hf O Hf O O O O O O Hf Hf O O O Hf O Hf O O O O O O O O O O O O Hf O O O Hf Hf O Al O O Al O Al Al O O Li Li O O O Al O Al", "tags": "111000110001001010101111110011110111101001001100010100001011100110110101222222112212222211212222122111211211212111222212121211211121111121121121111111111111111111", "positions_angstrom": [[5.479, 2.058, 8.879], [3.183, 6.101, 9.585], [0.226, 5.521, 11.809], [10.055, 2.446, 8.876], [4.059, 4.326, 5.926], [10.076, 6.903, 7.717], [2.341, 7.038, 10.552], [1.499, 2.956, 15.689], [9.13, 8.247, 5.839], [6.52, 6.773, 7.68], [8.006, 0.011, 5.771], [4.61, 9.067, 10.592], [5.602, 4.932, 5.86], [1.937, 6.441, 5.618], [1.102, 7.564, 9.662], [5.473, 0.71, 6.508], [6.862, 4.64, 11.786], [7.048, 4.171, 7.912], [7.158, 6.206, 11.475], [9.766, 10.467, 7.624], [8.929, 0.375, 10.116], [5.623, 8.04, 9.85], [4.375, 10.21, 9.486], [4.091, 1.261, 9.19], [4.815, 4.341, 9.561], [0.011, 4.954, 13.282], [3.003, 5.303, 5.08], [2.064, 6.485, 7.243], [0.987, 1.366, 16.129], [8.126, 0.511, 12.678], [2.001, 3.739, 9.264], [7.898, 4.124, 12.933], [3.913, 1.186, 6.352], [8.286, 7.296, 11.054], [6.146, 3.521, 9.148], [6.105, 8.99, 14.342], [9.698, 6.726, 11.521], [9.46, 9.825, 6.134], [7.054, 3.628, 10.512], [7.665, 1.368, 7.965], [1.809, 9.397, 5.875], [8.174, 7.59, 9.468], [6.841, 5.403, 6.857], [6.835, 9.361, 7.884], [8.066, 8.753, 11.7], [0.627, 3.145, 9.927], [6.793, 7.977, 8.739], [0.389, 10.054, 5.35], [3.007, 0.001, 5.643], [6.1, 2.363, 15.689], [3.948, 2.685, 5.634], [3.336, 4.633, 8.976], [1.074, 7.456, 8.078], [0.328, 6.162, 5.313], [9.141, 1.09, 8.64], [9.542, 6.713, 6.191], [2.532, 0.257, 12.37], [3.537, 4.511, 7.406], [2.787, 2.755, 13.02], [10.422, 9.807, 12.11], [10.437, 4.427, 10.639], [3.166, 1.264, 7.798], [1.465, 8.93, 7.438], [1.031, 2.09, 11.09], [3.212, 8.306, 10.955], [2.218, 7.992, 5.113], [2.29, 0.832, 16.906], [8.951, 10.135, 11.579], [8.254, 5.712, 6.078], [3.513, 1.906, 10.547], [6.946, 0.243, 7.014], [2.478, 1.745, 11.796], [9.839, 8.831, 22.483], [2.836, 2.334, 20.914], [8.085, 4.738, 22.91], [8.088, 0.924, 21.394], [9.834, 2.336, 20.911], [4.587, 0.924, 21.398], [4.949, 5.066, 16.521], [10.048, 1.382, 16.981], [2.836, 7.582, 20.898], [1.088, 9.976, 22.915], [10.347, 4.038, 17.881], [8.091, 9.98, 22.916], [9.838, 5.054, 21.095], [6.338, 8.833, 22.487], [6.336, 10.309, 21.105], [1.089, 6.17, 21.378], [3.55, 4.955, 14.711], [6.74, 3.866, 16.004], [4.584, 9.979, 22.92], [1.78, 8.923, 18.394], [9.843, 7.582, 20.895], [2.838, 3.587, 22.496], [6.337, 3.59, 22.491], [8.085, 2.294, 22.867], [2.772, 0.112, 18.667], [9.836, 3.588, 22.493], [9.839, 10.308, 21.099], [9.27, 6.659, 17.024], [7.146, 7.653, 15.534], [8.243, 4.906, 17.277], [4.589, 2.292, 22.871], [5.071, 3.824, 18.085], [6.09, 7.633, 18.833], [1.088, 0.923, 21.393], [9.83, 2.344, 18.83], [3.595, 6.692, 16.794], [1.087, 7.534, 22.853], [9.899, 7.46, 18.747], [1.088, 4.732, 22.911], [2.552, 7.017, 14.928], [6.53, 1.422, 16.988], [0.912, 7.895, 14.268], [6.338, 5.055, 21.09], [8.09, 7.54, 22.849], [6.333, 2.335, 20.911], [2.839, 5.052, 21.097], [2.926, 7.338, 18.681], [8.088, 6.173, 21.376], [3.14, 9.085, 14.528], [4.589, 4.736, 22.912], [6.932, 8.816, 17.391], [2.837, 8.831, 22.486], [1.062, 1.158, 19.292], [8.248, 10.364, 17.282], [1.083, 2.289, 22.868], [4.648, 6.294, 19.263], [1.115, 6.444, 19.209], [4.392, 8.834, 18.752], [6.339, 7.585, 20.897], [5.799, 6.217, 14.897], [7.961, 3.512, 18.674], [3.944, 7.114, 13.29], [1.221, 5.839, 15.874], [8.453, 6.657, 14.489], [4.591, 7.539, 22.849], [8.277, 9.696, 15.364], [6.132, 2.364, 18.809], [2.837, 10.307, 21.102], [8.084, 6.567, 19.27], [4.583, 1.076, 19.242], [4.588, 6.171, 21.376], [1.295, 9.732, 13.538], [6.631, 1.518, 14.434], [8.937, 5.02, 14.018], [5.384, 4.558, 12.412], [0.668, 0.601, 14.778], [4.536, 8.812, 13.48], [9.538, 9.281, 18.19], [3.043, 3.223, 14.633], [4.798, 5.648, 13.563], [9.302, 4.274, 15.59], [5.114, 9.564, 12.023], [10.196, 7.016, 15.34], [7.719, 2.267, 12.96], [1.732, 6.163, 11.768], [8.131, 1.045, 19.114], [6.532, 6.246, 17.216], [0.467, 4.357, 16.237], [4.518, 2.785, 15.554], [7.257, 10.379, 14.068]]}, "structure_after_r2SCAN": {"cell_angstrom": [10.5, 10.5, 28.0], "elements": "O O Si O Si O Si O O O O Si O Si O O Si O O O O O O Si O O O O Si O O O Si Si Si O O Si O O Si O Si O O Si Si O O Si O Si Si O Si Si O O O O O O O O O O O Si O O Si Si Hf O O Hf O Hf Hf O O O O O O Hf O Hf O O O O O Hf Hf O Hf Hf O O Hf Hf O O Hf Hf Hf O O Hf O Hf O O O O O O Hf Hf O O O Hf O Hf O O O O O O O O O O O O Hf O O O Hf Hf O Al O O Al O Al Al O O Li Li O O O Al O Al", "tags": "111000110001001010101111110011110111101001001100010100001011100110110101222222112212222211212222122111211211212111222212121211211121111121121121111111111111111111", "positions_angstrom": [[5.48, 2.079, 8.88], [3.191, 6.128, 9.573], [0.223, 5.553, 11.791], [10.055, 2.446, 8.876], [4.059, 4.326, 5.926], [10.076, 6.903, 7.717], [2.347, 7.057, 10.542], [1.489, 3.082, 15.661], [9.13, 8.247, 5.839], [6.52, 6.773, 7.68], [8.006, 0.011, 5.771], [4.615, 9.09, 10.582], [5.602, 4.932, 5.86], [1.937, 6.441, 5.618], [1.1, 7.571, 9.661], [5.473, 0.71, 6.508], [6.842, 4.698, 11.782], [7.048, 4.171, 7.912], [7.164, 6.252, 11.458], [9.766, 10.467, 7.624], [8.919, 0.392, 10.111], [5.629, 8.052, 9.856], [4.389, 10.231, 9.476], [4.094, 1.277, 9.183], [4.811, 4.364, 9.558], [-0.006, 4.993, 13.267], [3.003, 5.303, 5.08], [2.064, 6.485, 7.243], [0.982, 1.5, 16.102], [8.081, 0.573, 12.651], [1.986, 3.775, 9.256], [7.869, 4.181, 12.937], [3.913, 1.186, 6.352], [8.298, 7.337, 11.042], [6.138, 3.542, 9.149], [6.087, 9.108, 14.356], [9.71, 6.772, 11.514], [9.46, 9.825, 6.134], [7.029, 3.658, 10.528], [7.665, 1.368, 7.965], [1.809, 9.397, 5.875], [8.186, 7.612, 9.457], [6.841, 5.403, 6.857], [6.835, 9.361, 7.884], [8.067, 8.789, 11.693], [0.616, 3.177, 9.917], [6.793, 7.977, 8.739], [0.389, 10.054, 5.35], [3.007, 0.001, 5.643], [6.09, 2.494, 15.663], [3.948, 2.685, 5.634], [3.331, 4.653, 8.97], [1.074, 7.456, 8.078], [0.328, 6.162, 5.313], [9.141, 1.09, 8.64], [9.542, 6.713, 6.191], [2.54, 0.309, 12.359], [3.537, 4.511, 7.406], [2.803, 2.815, 13.002], [10.395, 9.894, 12.131], [10.42, 4.464, 10.621], [3.166, 1.264, 7.798], [1.465, 8.93, 7.438], [1.034, 2.143, 11.095], [3.211, 8.335, 10.93], [2.218, 7.992, 5.113], [2.29, 0.978, 16.884], [8.924, 10.185, 11.581], [8.254, 5.712, 6.078], [3.517, 1.938, 10.532], [6.946, 0.243, 7.014], [2.485, 1.8, 11.783], [9.824, 8.998, 22.458], [2.821, 2.501, 20.89], [8.07, 4.905, 22.885], [8.073, 1.09, 21.37], [9.819, 2.503, 20.887], [4.572, 1.09, 21.373], [4.917, 5.2, 16.503], [10.051, 1.531, 16.954], [2.821, 7.748, 20.873], [1.072, 10.142, 22.89], [10.34, 4.18, 17.87], [8.076, 10.147, 22.891], [9.823, 5.221, 21.07], [6.323, 8.999, 22.462], [6.321, 10.475, 21.081], [1.074, 6.336, 21.353], [3.524, 5.069, 14.684], [6.732, 3.994, 15.972], [4.569, 10.146, 22.896], [1.763, 9.071, 18.333], [9.828, 7.749, 20.87], [2.823, 3.754, 22.471], [6.322, 3.757, 22.466], [8.07, 2.461, 22.842], [2.762, 0.256, 18.641], [9.821, 3.755, 22.469], [9.824, 10.475, 21.075], [9.214, 6.828, 16.99], [7.151, 7.756, 15.527], [8.22, 5.034, 17.241], [4.574, 2.459, 22.846], [5.082, 3.961, 18.059], [6.076, 7.768, 18.809], [1.072, 1.09, 21.369], [9.819, 2.485, 18.803], [3.581, 6.813, 16.778], [1.072, 7.7, 22.829], [9.88, 7.609, 18.713], [1.073, 4.899, 22.887], [2.537, 7.129, 14.901], [6.518, 1.561, 16.965], [0.897, 7.977, 14.218], [6.322, 5.222, 21.065], [8.075, 7.706, 22.824], [6.318, 2.501, 20.886], [2.824, 5.219, 21.073], [2.906, 7.49, 18.651], [8.073, 6.339, 21.351], [3.127, 9.178, 14.542], [4.574, 4.903, 22.887], [6.908, 8.959, 17.376], [2.822, 8.997, 22.461], [1.054, 1.295, 19.274], [8.226, 10.497, 17.262], [1.068, 2.456, 22.843], [4.625, 6.442, 19.244], [1.099, 6.601, 19.192], [4.375, 8.976, 18.736], [6.324, 7.752, 20.872], [5.78, 6.334, 14.883], [7.957, 3.65, 18.639], [3.938, 7.226, 13.276], [1.201, 5.971, 15.886], [8.427, 6.73, 14.463], [4.576, 7.705, 22.824], [8.282, 9.812, 15.352], [6.127, 2.499, 18.785], [2.822, 10.473, 21.077], [8.068, 6.718, 19.255], [4.572, 1.233, 19.221], [4.573, 6.338, 21.352], [1.28, 9.826, 13.529], [6.617, 1.633, 14.414], [8.919, 5.094, 13.995], [5.366, 4.648, 12.413], [0.678, 0.703, 14.765], [4.527, 8.918, 13.485], [9.504, 9.434, 18.2], [3.036, 3.332, 14.602], [4.788, 5.76, 13.546], [9.299, 4.395, 15.584], [5.11, 9.615, 12.008], [10.179, 7.114, 15.304], [7.625, 2.328, 12.866], [1.74, 6.174, 11.756], [8.113, 1.19, 19.09], [6.507, 6.374, 17.199], [0.46, 4.482, 16.228], [4.506, 2.904, 15.53], [7.237, 10.487, 14.071]]}, "run_times": ["melt and quench of 2 cells with the learned potential PET-MAD, 64 runs (162 atoms): 2,732 to 5,122 s each on 4 vCPUs (AMD EPYC, Intel Xeon).", "r²SCAN relaxation, 128 runs (162 atoms): 128 to 1,038 s each on 16 vCPUs (AMD EPYC, Intel Xeon).", "HSE06 single point, 4 runs (162 atoms): 562 to 957 s each on 16 vCPUs (AMD EPYC, Intel Xeon)."]}